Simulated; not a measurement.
{"material": "amorphous Sb₃₅Ge₂₅Se₄₀", "family": "infrared chalcogenide glasses", "design": {"base": "Se", "second": "Ge", "second_percent": 25, "third": "Sb", "third_percent": 35, "fourth": null, "fourth_percent": 0}, "nominal_atomic_percent": {"Ge": 25.0, "Sb": 35.0, "Se": 40.0}, "method": "One cell of this glass, which learned potentials quenched from the melt and DFT then relaxed. One cell's values scatter about the glass's. The melts were cooled under a load, which was chosen to bring six trial glasses near their measured densities. So fast a quench leaves more disorder than a real glass has, and the composition may really crystallise or unmix. VASP then calculated the cells in r²SCAN+rVV10 at one k-point, without spin. A cell counts as relaxed if no force is over 0.15 eV/Å. A learned potential proposes how the ions follow a strain or a field, and directions in which it slides are pinned. That can leave one cell's modulus a fifth too high. The moduli are Voigt's averages, an upper bound. Neighbours are counted within 0.4 Å of the sum of their covalent radii but not across four-membered rings, and their means are over the atoms. The mean bond length averages each kind of bond's median. The formation energy is from the elements' crystals and molecules, whose runs had their own cutoff and k-meshes, with no correction. The electrons' responses are plain r²SCAN's. The spectrum is of independent electrons on a finer mesh, with the empty bands raised by HSE06's shift. Tauc's line is fitted where α is 100,000 to 400,000 per cm. The index is at 1550 nm, from that spectrum alone. The index leaves out the defects' absorption, below the Tauc gap or under 0.25 eV in r²SCAN. A nearly gapless cell's index can be a fifth from the others'.", "check_against_measurements": {"summary": "Against measurements on chalcogenide films and glasses, this method's mean error, and its root-mean-square error in a change, were: density 3% low and 4% (32 cases, and 1 with no value); Young's modulus 14% low and 20% (32 cases); index 7% high and 11% (18 cases); dielectric constant κ 4% high and 24% (8 cases, and 2 with no value); Tauc gap 22% low and 29% (27 cases). Over amorphous materials of all sorts, they were 1% high and 2% for 50 bond lengths, and 1% high and 13% for 53 coordination numbers. Between like materials the Tauc gap did no better than predicting no change. There were too few cases to judge dielectric constant κ. No formation energy or thermal conductivity was compared.", "properties": {"density": {"bar": "met", "least_change_taken_as_resolved": "10%"}, "Young's modulus": {"bar": "missed, with an error in a change of 20%, against a bar of 13% and 44% for predicting no change", "least_change_taken_as_resolved": "22%"}, "refractive index": {"bar": "missed, with an error in a change of 11%, against a bar of 3.5% and 22% for predicting no change", "least_change_taken_as_resolved": "13%"}, "mean bond length": {"bar": "missed, with an error in a change of 2.7% among films, against a bar of 2% and 22% for predicting no change", "least_change_taken_as_resolved": "4%"}, "mean coordination number": {"bar": "missed, with an error in a change of 13% (15% among films), against a bar of 10% and 69% for predicting no change", "least_change_taken_as_resolved": "17%"}}, "failed": {"Tauc gap, between like materials": "an error in a change of 29%, against a bar of 9% and 24% for predicting no change"}}, "atoms_in_the_cell": {"Ge": 24, "Sb": 34, "Se": 39}, "density_g_per_cm3": 5.293, "youngs_modulus_gpa": 26.872, "mean_coordination": 2.928, "mean_bond_length_angstrom": 2.623, "formation_energy_ev_per_atom": -0.06, "refractive_index": 4.624, "tauc_gap_ev": 0.388, "bulk_modulus_gpa": 22.361, "shear_modulus_gpa": 10.338, "hse06_gap_between_levels_at_gamma_ev": 0.435, "failures": ["It gave no response to a field. Its gap in r²SCAN is under 0.25 eV, which is too narrow for a finite field."], "structure_from_the_learned_potential": {"cubic_cell_side_angstrom": 14.108, "positions_angstrom": {"Ge": [[8.185, 13.605, 2.028], [5.519, 4.726, 10.726], [13.729, 1.539, 13.465], [5.165, 0.451, 8.315], [2.209, 4.1, 8.92], [2.397, 13.647, 12.438], [11.739, 13.264, 1.41], [3.281, 2.056, 7.732], [13.506, 7.23, 9.254], [8.673, 12.187, 8.126], [8.177, 0.386, 13.745], [1.736, 7.42, 6.16], [13.332, 5.391, 12.733], [3.214, 3.124, 13.775], [4.412, 13.67, 13.855], [10.688, 11.634, 4.502], [1.485, 7.539, 3.729], [3.951, 5.168, 12.587], [8.008, 2.949, 2.746], [6.423, 11.319, 8.637], [12.22, 12.444, 7.266], [1.68, 6.03, 12.064], [7.605, 5.57, 7.887], [10.54, 13.615, 13.389]], "Sb": [[1.995, 7.162, 9.724], [5.344, 6.091, 4.301], [3.72, 10.559, 4.525], [6.159, 8.86, 9.718], [9.424, 10.372, 0.442], [1.568, 4.604, 1.394], [1.695, 2.036, 11.806], [1.312, 9.718, 10.792], [3.71, 1.617, 3.456], [1.302, 10.716, 8.122], [9.746, 4.125, 4.85], [7.187, 6.199, 0.751], [9.587, 7.683, 11.193], [12.066, 5.01, 8.91], [8.848, 13.631, 5.874], [5.566, 10.24, 2.084], [1.225, 0.745, 6.708], [0.473, 12.014, 13.335], [4.147, 10.446, 11.86], [10.672, 10.386, 8.009], [8.357, 2.704, 11.016], [2.671, 10.447, 0.366], [12.906, 7.888, 13.702], [6.394, 12.078, 13.147], [12.43, 8.925, 10.992], [4.746, 3.152, 5.736], [6.309, 13.246, 10.471], [11.045, 0.765, 7.282], [13.598, 8.664, 7.028], [0.06, 3.264, 5.829], [8.991, 3.326, 8.211], [7.058, 1.663, 6.865], [0.212, 13.962, 1.422], [11.482, 7.401, 3.931]], "Se": [[3.337, 12.596, 10.516], [5.27, 5.566, 8.491], [7.574, 11.555, 3.248], [5.784, 2.363, 10.608], [11.54, 10.866, 2.092], [3.295, 6.614, 2.504], [4.919, 12.386, 7.102], [9.831, 7.854, 14.01], [5.037, 7.075, 13.594], [13.943, 3.14, 8.679], [1.465, 9.899, 3.335], [10.33, 0.268, 2.96], [8.016, 9.803, 11.296], [11.474, 4.623, 11.404], [3.708, 12.584, 1.762], [7.687, 5.246, 11.625], [1.308, 2.789, 3.226], [7.853, 6.009, 5.536], [2.341, 5.112, 6.54], [11.976, 1.865, 5.126], [12.03, 0.731, 11.968], [8.438, 7.733, 8.537], [5.12, 1.773, 0.167], [2.473, 13.836, 4.687], [3.918, 8.506, 6.22], [1.481, 7.785, 13.709], [13.73, 12.447, 9.087], [6.952, 7.877, 2.798], [6.807, 0.929, 3.338], [8.916, 13.727, 10.022], [8.763, 2.672, 0.449], [13.701, 6.499, 2.769], [13.087, 11.932, 5.133], [11.563, 5.947, 6.029], [9.824, 9.615, 5.709], [10.24, 5.466, 2.651], [5.881, 4.344, 2.315], [13.096, 3.681, 0.371], [10.678, 11.38, 12.514]]}}, "structure_relaxed_by_dft": {"cubic_cell_side_angstrom": 14.114, "positions_angstrom": {"Ge": [[8.159, 13.659, 1.924], [5.501, 4.767, 10.714], [13.753, 1.524, 13.505], [4.89, 0.323, 8.618], [2.116, 4.23, 8.758], [2.499, 13.651, 12.491], [11.741, 13.24, 1.417], [3.185, 2.068, 7.754], [13.521, 7.333, 9.238], [8.716, 12.064, 8.135], [8.177, 0.521, 13.634], [1.815, 7.485, 6.135], [13.312, 5.363, 12.794], [3.29, 3.213, 13.784], [4.498, 13.615, 13.98], [10.673, 11.674, 4.505], [1.538, 7.545, 3.711], [4.014, 5.283, 12.594], [8.062, 3.098, 2.59], [6.392, 11.444, 8.73], [12.183, 12.48, 7.272], [1.664, 6.057, 12.117], [7.443, 5.645, 7.831], [10.537, 13.61, 13.409]], "Sb": [[2.017, 7.11, 9.726], [5.075, 5.486, 4.588], [3.901, 10.483, 4.519], [6.147, 8.902, 9.706], [9.338, 10.282, 0.486], [1.654, 4.564, 1.459], [1.742, 2.033, 11.895], [1.484, 9.749, 10.709], [3.782, 1.067, 3.5], [1.347, 10.774, 8.038], [9.661, 4.183, 4.789], [7.345, 6.29, 0.684], [9.7, 7.823, 11.018], [11.939, 5.197, 8.977], [8.813, 13.572, 5.886], [5.735, 10.079, 2.03], [1.061, 0.803, 6.789], [0.482, 12.041, 13.282], [4.207, 10.377, 11.97], [10.744, 10.3, 7.954], [8.305, 2.772, 11.01], [2.628, 10.46, 0.384], [12.907, 7.945, 13.645], [6.441, 11.869, 13.266], [12.493, 9.106, 10.958], [4.818, 2.697, 5.713], [6.521, 13.346, 10.72], [10.976, 0.812, 7.287], [13.641, 8.735, 6.962], [14.044, 3.282, 5.73], [8.91, 3.352, 8.112], [6.965, 1.432, 7.198], [0.213, 13.912, 1.404], [11.566, 7.497, 4.053]], "Se": [[3.479, 12.587, 10.578], [5.094, 5.595, 8.501], [7.489, 11.654, 3.234], [5.718, 2.382, 10.765], [11.481, 10.872, 2.149], [3.355, 6.548, 2.541], [4.907, 12.417, 7.107], [9.818, 7.81, 13.713], [5.131, 7.19, 13.596], [13.733, 3.314, 8.488], [1.557, 9.93, 3.419], [10.294, 0.267, 2.91], [8.064, 9.848, 11.232], [11.523, 4.51, 11.469], [3.596, 12.547, 1.843], [7.714, 5.324, 11.454], [1.605, 2.642, 3.199], [7.613, 5.987, 5.409], [2.286, 5.138, 6.425], [11.856, 1.932, 5.08], [12.083, 0.673, 11.989], [8.207, 7.888, 8.262], [5.039, 1.766, 0.435], [2.22, 13.633, 4.88], [4.03, 8.501, 6.268], [1.442, 7.766, 13.791], [13.738, 12.418, 9.092], [7.484, 8.15, 2.527], [6.958, 1.075, 3.342], [9.1, 13.645, 9.935], [8.799, 2.846, 0.28], [13.729, 6.44, 2.89], [13.086, 11.996, 5.134], [11.367, 5.949, 6.088], [9.781, 9.621, 5.638], [10.259, 5.621, 2.666], [5.935, 4.446, 2.275], [13.113, 3.637, 0.431], [10.68, 11.338, 12.618]]}}, "run_times": ["melt and quench on a learned NEP in LAMMPS, and an anneal on PET-MAD-S 1.6, 6 runs (97 to 103 atoms): 1,069 to 1,158 s each on 4 vCPUs (AMD EPYC).", "r²SCAN+rVV10 relaxation in VASP, 6 runs (97 to 103 atoms): 406 to 969 s each on 16 vCPUs (AMD EPYC, Intel Xeon).", "r²SCAN response to a field in VASP, with no result, 2 runs: 145 to 5,416 s each on 16 vCPUs (Intel Xeon).", "r²SCAN+rVV10 elastic constants in VASP, 6 runs (97 to 103 atoms): 554 to 1,429 s each on 16 vCPUs (AMD EPYC, Intel Xeon).", "HSE06 levels in VASP, 4 runs (97 to 103 atoms): 136 to 205 s each on 16 vCPUs (AMD EPYC, Intel Xeon).", "r²SCAN optical spectrum in VASP, 4 runs (97 to 103 atoms): 341 to 523 s each on 16 vCPUs (AMD EPYC, Intel Xeon).", "r²SCAN response to a field in VASP, 2 runs (103 atoms): 1,503 to 2,005 s each on 16 vCPUs (AMD EPYC).", "r²SCAN+rVV10 force constants in VASP, 2 runs (103 atoms): 646 to 710 s each on 16 vCPUs (AMD EPYC)."]}